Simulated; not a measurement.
{"formula": "TiV2", "space_group": "I4/mmm", "property": "magnetic ground state among collinear orders", "method": {"name": "r²SCAN", "program": "dft", "known_error": "On metals of V to Ni other than oxides and halides in our tests, it told rightly whether a magnet has a net moment or is an antiferromagnet in 82 of 96, made strong magnets' net moments 14% too large on average, and gave moments to 13 of 22 that have no magnetic order. Its competing phases and elements may have used any of our builds. Put on one zero, their energies agreed within 0.13 meV per atom in nine of ten, but about one magnetic run in fifty ended in another state."}, "notes": ["The moments are spins alone, and a site's is that within a sphere whose radius is about 0.4 of its atom's shortest bond.", "Plain r²SCAN's moments in the antiferromagnetic metals that we tested were about right where the measured ones are large, but 1 to 2 μB too high where those are about 2 μB or less. Plain r²SCAN also gives moments, small or large, to many metals that have no magnetic order.", "r²SCAN's large moments on V made several metals' volumes over 5% too large in our tests."], "caution": "Some of these results are doubtful; see the notes after them.", "structure": {"cell": {"a": 3.118, "c": 9.501}, "sites": [["Ti", "2a", 0, 0, 0], ["V", "4e", 0, 0, 0.3306]], "relaxed_in": "r²SCAN", "starting_structure": "a calculated one from the Alexandria database"}, "values": {"magnetic_order": "antiferromagnetic", "kind_of_order_is_decided_in_this_method": true, "net_moment_μB_per_formula_unit": 0.0, "site_moments_μB": {"V": [1.78, -1.78]}, "list_of_orders": [{"order": "the ground state's order (spins opposed in half of the V–V pairs at 2.68 Å and all at 3.22 Å)", "energy_meV_per_magnetic_atom": -166}, {"order": "spins opposed in half of the V–V pairs at 2.68 Å and none at 3.22 Å", "energy_meV_per_magnetic_atom": -112}, {"order": "spins opposed in all of the V–V pairs at 2.68 Å and none at 3.22 Å", "energy_meV_per_magnetic_atom": -4.9}, {"order": "parallel spins (1.1 μB on V)", "energy_meV_per_magnetic_atom": 0}]}, "ground_state": {"method": "r²SCAN", "program": "dft", "energy_above_hull_meV_per_atom": 0}, "notes_on_the_results": {"notes": ["By their coarse meshes of k-points, the list's energies can be several meV off.", "Spins are opposed in half of the V–V pairs at 2.68 Å and in all at 3.12 Å.", "This is the lowest state found from 17 collinear starts. The list's distances and energies, per V, are from rougher runs with fewer k-points, on one structure close to the final one. With the two compared states relaxed and with the full k-points, this state lies 99 meV per V below the state without moments. The list leaves out further states, from +1.6 up.", "In its magnetic order, a distortion strains the crystal by up to 1.7%, which is averaged out in the structure that is given."]}}